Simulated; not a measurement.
{"formula": "Sn5TeSe5", "space_group": "C2/m", "property": "band gap", "method": {"name": "HSE06, without phonons or spin–orbit coupling, but for the values that name the coupling", "program": "dft", "known_error": "In our tests HSE06 closed several narrow gaps, of up to 0.3 eV, and an optical one of 0.75 eV. A zero can also be false where the real crystal has a lower symmetry."}, "notes": ["The calculation keeps the crystal's symmetry, so it could miss a gap that needs orbitals or charges to order, or atoms to pair."], "values": {"band_gap_eV": 0.0, "band_gap_with_spin_orbit_eV": 0.0}, "structure": {"cell": {"a": 13.001, "b": 5.921, "c": 8.464, "beta": 108.31}, "sites": [["Sn", "2a", 0, 0, 0], ["Sn", "4i", 0.3269, 0, 0.1787], ["Sn", "4i", 0.334, 0, 0.6486], ["Te", "2b", 0, 0.5, 0], ["Se", "2d", 0, 0.5, 0.5], ["Se", "4i", 0.1635, 0, 0.327], ["Se", "4i", 0.1727, 0, 0.8483]], "relaxed_in": "r²SCAN+rVV10", "starting_structure": "a calculated one from the Alexandria database"}, "ground_state": {"method": "r²SCAN+rVV10", "program": "dft", "energy_above_hull_meV_per_atom": 82, "band_gap_eV": 0.0, "band_gap_with_spin_orbit_eV": 0.0, "magnetic_order": "none"}, "notes_on_the_results": {"notes": ["When HSE06 is made self-consistent with spin–orbit coupling, there is still no gap."]}, "run_times": {"this_property": ["HSE06 single point with band energies (11 atoms, 50 k-points, bands at 6 k-points): 43 s on 16 vCPUs (AMD EPYC).", "r²SCAN+SOC single point with band energies (11 atoms, 100 k-points, with a search for the band edges over many further k-points): 54 s on 16 vCPUs (AMD EPYC).", "HSE06+SOC single point with band energies (11 atoms, 50 k-points, bands at 3 k-points): 3.4 min on 32 vCPUs (AMD EPYC).", "r²SCAN single point (11 atoms, 36 k-points): 9 s on 4 vCPUs (AMD EPYC).", "r²SCAN single point (11 atoms, 288 k-points): 11 s on 16 vCPUs (AMD EPYC).", "r²SCAN single point with band energies (11 atoms, 180 k-points, bands at 234 k-points): 19 s on 16 vCPUs (AMD EPYC).", "Together these used 2.4 vCPU-hours."]}}